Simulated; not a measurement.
{"formula": "YTi0.5Fe0.5O3", "space_group": "Pnma", "property": "random alloy", "of": {"alloy": "YTi1-xFexO3", "x": 0.5}, "method": {"name": "r²SCAN+U (U = 2.5 eV on Fe and 1.4 eV on Ti) on a special quasirandom cell of 80 atoms, at 0 K and without the entropy of mixing; the gap is HSE06's without spin–orbit coupling, from that cell's highest filled level to its lowest empty one", "program": "The DFT code, and icet 4.0 for the arrangement", "known_error": "In our tests on 44 magnetic insulators of 3d metals, HSE06 missed the measured gap, mostly an edge of absorption, by 0.7 eV on average, and was usually too wide."}, "notes": ["The gap is that of one small arrangement, whose outermost levels may lie on a few atoms, so it can differ in a larger cell.", "HSE06 can hold up the moments of an open d shell, and open a false gap in a compound that is really a metal, or make a real gap far too wide.", "r²SCAN+U can choose the wrong magnetic order for an end member, or give one to a crystal that really has none.", "The distances are means over each shared site's 6 nearest atoms.", "The formation energy is relative to hcp Y (ferromagnetic in r²SCAN, unlike the real metal; the moments lower that metal by about 40 meV per Y atom), Fe's fitted energy, Ti's fitted energy and O₂'s fitted energy."], "caution": "Some of these results are doubtful; see the notes after them.", "values": {"band_gap_eV": 1.7, "mixing_energy_meV_per_atom": -60.1, "interaction_parameter_eV_per_shared_site": -1.202, "formation_energy_eV_per_atom": -3.293, "net_spin_moment_μB_per_atom": 0.0, "mean_sizes_of_spin_moments_in_atomic_spheres_μB": {"Fe": 3.37}, "density_g_per_cm3": 5.42, "volume_Å3_per_atom": 11.56, "volume_above_vegards_law_percent": 0.9, "mean_nearest_neighbour_distances_Å": {"Ti–O": 1.98, "Fe–O": 2.12}}, "structure": {"cell": {"a": 5.688, "b": 7.659, "c": 5.306}, "sites": [["Y", "4c", 0.0734, 0.25, 0.479], [{"Ti": 0.5, "Fe": 0.5}, "4a", 0, 0, 0], ["O", "4c", 0.4543, 0.25, 0.6204], ["O", "8d", 0.193, 0.5609, 0.6878]], "relaxed_in": "r²SCAN+U", "starting_structure": "one between the relaxed YTiO3 and YFeO3, both begun in the structure of YTiO3, which is a measured one from the Crystallography Open Database"}, "ground_state": {"method": "r²SCAN+U", "program": "dft", "energy_above_hull_meV_per_atom": 22}, "notes_on_the_results": {"notes": ["Among measured and predicted phases the hull is of Y2TiO5 (Pnma), Fe3O4 (Imma) and Fe, and lies 82 meV per atom below the end members in this structure, from which the mixing energy is taken.", "The cell's spins were started in the antiferromagnetic order that was found for YFeO3, with its ions' orbitals filled as in the end members. Another cell, which was started in YTiO3's order, gave a mixing energy of −57.0 meV per atom, at x = 0.5. No other start was tried, so a lower state may exist, and a real alloy's spins may be disordered. The mixing energy is taken from each end member's own lowest state, which for YTiO3 is ferromagnetic.", "A U can give moments to a compound with one d electron that really has none, as it does the metal SrVO₃, and VO₂, whose ions really pair. An end member here has similarly small moments, so the alloy's values may share that doubt.", "The structure is the supercell's average, in YTiO3's symmetry, and the atoms lie up to 0.21 Å from its sites. A learned potential took the relaxation's first steps, and DFT finished it.", "The lowest calculated mixture of competing phases rests on the fitted energy of Fe, with which that metal's compounds are usually off by 0.1 eV for each of its atoms, and seldom by over 0.3. Alloys and other metal-rich compounds of Fe are left out in r²SCAN+U, and one of them might lower the mixture."]}, "run_times": {"this_property": ["r²SCAN+U single point, 13 runs (spin-polarised): from 8 s (20 atoms, 36 k-points) to 36 s (20 atoms, 180 k-points) on 16 vCPUs, summing to 4.3 min.", "r²SCAN+U single point, 18 runs: from 7 s (20 atoms, 24 k-points, spin-polarised, light settings) to 7.1 min (40 atoms, 100 k-points, spin-polarised) on 4 vCPUs, summing to 15 min.", "r²SCAN+U search for the lowest filling of the orbitals, 3 runs (20 atoms, 18 k-points, spin-polarised, light settings): 13 to 69 s each on 4 vCPUs (Intel Xeon), summing to 2.5 min.", "r²SCAN+U relaxation (20 atoms, 90 k-points, spin-polarised, 8 steps): 5 s on one H100 GPU.", "r²SCAN+U single point with band energies, 2 runs (20 atoms, 200 k-points, spin-polarised): 33 s (bands at 15 k-points) and 73 s (bands at 72 k-points) on 4 vCPUs.", "r²SCAN+U single point with band energies (20 atoms, 200 k-points, bands at 10 k-points, spin-polarised): 16 s on 16 vCPUs (Intel Xeon).", "The learned potential PET-OMat, first guess at the structure, which DFT may not use (20 atoms): 8 s on 4 vCPUs (AMD EPYC).", "r²SCAN+U single point, 18 runs: from 14 s (20 atoms, 36 k-points, spin-polarised, light settings) to 84 s (20 atoms, 54 k-points, spin-polarised) on 4 vCPUs (Intel Xeon), summing to 9.4 min.", "r²SCAN+U single point, 15 runs (spin-polarised): from 8 s (20 atoms, 36 k-points, light settings) to 16 min (80 atoms, 48 k-points) on 16 vCPUs, summing to 35 min.", "r²SCAN+U relaxation, 5 runs (spin-polarised): from 8 s (20 atoms, 36 k-points, 5 steps) to 10 min (80 atoms, 3×3×3 k-mesh, 5 steps) on 16 vCPUs (Intel Xeon), summing to 22 min.", "r²SCAN+U single point with band energies, 4 runs (spin-polarised): from 25 s (20 atoms, 180 k-points, bands at 5 k-points) to 23 min (80 atoms, 48 k-points, bands at 14 k-points) on 16 vCPUs (Intel Xeon), summing to 41 min.", "The learned potential PET-OMat, relaxations of the shaken end members, with the choice of their supercell (80 atoms): 41 s on 4 vCPUs (AMD EPYC).", "icet and the learned potential PET-OMat, search for a special quasirandom structure, and its relaxation to start DFT from (80 atoms): 51 s on 4 vCPUs (AMD EPYC).", "r²SCAN+U relaxation, unconverged (80 atoms, 3×3×3 k-mesh, spin-polarised, 7 steps): 23 min on 16 vCPUs (Intel Xeon).", "HSE06 single point with band energies (80 atoms, 8 k-points, bands at 1 k-point, spin-polarised): 5.6 min on 32 vCPUs (Intel Xeon).", "Together these used 38 vCPU-hours and 5 s of an H100.", "Its runs, timed or not, include those on its pure end members."]}}